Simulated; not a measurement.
{"formula": "ScIrGa2", "space_group": "Cmcm", "property": "Mössbauer parameters", "of": {"nucleus": "193Ir"}, "method": {"name": "r²SCAN", "program": "dft", "known_error": "These runs use's own PAW data, which differ from the ground state's."}, "notes": ["Spin–orbit coupling is left out, which can move the gradients at and beside Ir. In our tests it moved some heavy elements' by next to nothing, and Bi's in Bi₂Se₃ by over half."], "values": {"sites": {"Ir": {"isomer_shift_mm_per_s": 0.62, "quadrupole_splitting_mm_per_s": 2.01, "Vzz_1e21_V_per_m2": 12.7, "asymmetry": 0.37, "Vzz_axis": "along c"}}}, "structure": {"cell": {"a": 4.201, "b": 9.621, "c": 6.615}, "sites": [["Sc", "4c", 0, 0.0826, 0.25], ["Ir", "4c", 0, 0.7969, 0.25], ["Ga", "8f", 0, 0.3667, 0.0506]], "relaxed_in": "r²SCAN", "starting_structure": "a calculated one from the Open Quantum Materials Database"}, "ground_state": {"method": "r²SCAN", "program": "dft", "energy_above_hull_meV_per_atom": 27, "magnetic_order": "none"}, "notes_on_the_results": {"notes": ["The parameters are for atoms at rest. Velocities are for the γ ray of 73 keV. The splitting has the sign of eQVzz, for the ground level's tabulated quadrupole moment Q of +751 mb (Stone, IAEA, INDC(NDS)-0833, 2021).", "By Löwdin's projections in the DFT code, Ir's d orbitals hold 8.14 electrons, and dxy + dx²−y² − (dxz + dyz)/2 − dz² is +0.02, with z along the axis of Vzz. These counts move charge from anions to cations, so they compare only between sites with like neighbours, and to about 0.03 electron. A positive imbalance makes Vzz more positive, but uneven p orbitals, which aren't counted, often outweigh it.", "The isomer shift is against Ir metal, from the density at the nucleus by a straight line that is fitted to the measured shifts of 7 sites. So few sites make the known error itself unsure, and five of them are complex ions, which we calculated in salts of our own choice."]}, "run_times": {"this_property": ["r²SCAN single point with electric field gradients (8 atoms, 3,240 k-points): 2.5 min on 4 vCPUs (Intel Xeon).", "r²SCAN single point with electric field gradients on a coarser k-mesh as a check (8 atoms, 1,350 k-points): 38 s on 4 vCPUs (Intel Xeon).", "r²SCAN single point (8 atoms, 750 k-points): 35 s on 4 vCPUs (AMD EPYC).", "Together these used 15 vCPU-minutes."]}}